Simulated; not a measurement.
{"formula": "KGdCuO3", "space_group": "C2/m", "property": "magnetic ground state among collinear orders", "method": {"name": "r²SCAN+U (U = 3 eV on Cu)", "program": "dft", "known_error": "It can choose the wrong order, or give one to a crystal that really has none, and on three antiferromagnets of divalent Cu in our tests, r²SCAN with a U made the strongest coupling 1.3 to 1.9 times the measured one. Its competing phases and elements may have used any of our builds. Put on one zero, their energies agreed within 0.13 meV per atom in nine of ten, but about one magnetic run in fifty ended in another state."}, "notes": ["The moments are spins alone, and a site's is that within a sphere whose radius is about 0.4 of its atom's shortest bond.", "A label such as O2 counts that element's sites, in the structure's order.", "In our tests on ten oxides and oxychlorides of divalent Cu, the gap in r²SCAN with a U missed measured ones by 0.4 eV on average, and was from 1.0 too narrow to 0.4 too wide."], "caution": "Some of these results are doubtful; see the notes after them.", "values": {"magnetic_order": "antiferromagnetic", "kind_of_order_is_decided_in_this_method": true, "net_moment_μB_per_formula_unit": 0.0, "site_moments_μB": {"Gd": [6.86, -6.86], "Cu": [0.55, -0.55], "O2": [0.06, -0.06], "O3": [0.09, -0.09]}, "list_of_orders": [{"order": "the ground state's order (spins opposed in all of the Cu–Cu pairs at 3.14 Å, all at 3.85 Å, all at 4.11 Å and none of the Cu–Gd pairs at 4.25 Å)", "energy_meV_per_magnetic_atom": -98}, {"order": "spins opposed in all of the Cu–Cu pairs at 3.14 Å, all at 3.85 Å, none at 4.11 Å and none of the Cu–Gd pairs at 4.25 Å", "energy_meV_per_magnetic_atom": -98}, {"order": "spins opposed in none of the Cu–Cu pairs at 3.14 Å, all at 3.85 Å, all at 4.11 Å and none of the Cu–Gd pairs at 4.25 Å", "energy_meV_per_magnetic_atom": -98}, {"order": "parallel spins (0.2 μB on Cu)", "energy_meV_per_magnetic_atom": 0}]}, "structure": {"cell": {"a": 12.881, "b": 3.83, "c": 7.236, "beta": 104.5}, "sites": [["K", "4i", 0.1441, 0, 0.0633], ["Gd", "4i", 0.1503, 0, 0.5769], ["Cu", "4i", 0.4923, 0, 0.7148], ["O", "4i", 0.0074, 0, 0.3012], ["O", "4i", 0.3338, 0, 0.6323], ["O", "4i", 0.3525, 0, 0.231]], "relaxed_in": "r²SCAN+U (U = 3 eV on Cu)", "starting_structure": "a calculated one, made by putting other elements into a structure from the Materials Project or the Crystallography Open Database and relaxing it with the learned potential PET-OMat"}, "ground_state": {"method": "r²SCAN+U", "program": "dft", "energy_above_hull_meV_per_atom": 0}, "notes_on_the_results": {"notes": ["By their coarse meshes of k-points, the list's energies can be several meV off.", "Cu spins are opposed in all of the Cu–Cu pairs at 3.16 Å and in all at 3.83 Å. Gd spins are opposed in half of the Gd–Gd pairs at 3.60 Å and in none at 3.75 Å. The pairs of Cu spins that O bridges at over 140° are Cu–O–Cu at 3.83 Å (173°), all opposed.", "This is the lowest state found from 26 collinear starts. The list's distances and energies, per Gd or Cu atom, are from rougher runs with fewer k-points, on the structure relaxed from parallel spins. With the two compared states relaxed and with the full k-points, this state lies 80 meV per Gd or Cu atom below parallel spins. The list leaves out further states, from −98 up. In the list, the state at 0 is a metal.", "The electrons with a U may settle in several states, and this is the lowest that a search found in this cell."]}}